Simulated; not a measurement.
{"formula": "BiSe2", "space_group": "C2/m", "property": "Bader charges", "method": {"name": "r²SCAN+rVV10, with Bader's analysis of the density", "program": "our DFT code", "known_error": "In our tests on over 100 crystals, our DFT code's and VASP's mean charges of an element differed by 0.01 e in the median, and by about 0.3 e at most, in perchlorates, where our DFT code's match a calculation with all the electrons."}, "notes": ["Sites are numbered by element in the order of the structure's list, and are given only where an element's atoms differ by 0.05 e or more.", "A Bader charge is not an oxidation state: in a salt it's usually smaller, and in an alloy it also counts how the atoms share the space.", "Our own script averages the atoms' charges, and gives any maximum of the density on a bond between two like atoms of a non-metal or metalloid to those atoms.", "The values leave out spin–orbit coupling.", "The remaining notes are on the crystal's structure and ground state.", "The ground state's two gaps alone don't show whether spin–orbit coupling has inverted the bands.", "Without spin–orbit coupling, the gap in r²SCAN+rVV10 of a compound of Pb, Bi or Po can be far wider than the real one, as it is in PbTe and Bi₂Te₃."], "caution": "The crystal's structure or ground state is in some doubt; see the notes after the results.", "values": {"mean_charges_e": {"Bi": 1.12, "Se": -0.56}, "charges_of_unlike_sites_e": {"Se1": -0.7, "Se2": -0.43}, "mean_basin_volumes_Å3": {"Bi": 24.3, "Se": 29.6}}, "structure": {"cell": {"a": 14.733, "b": 4.197, "c": 5.698, "beta": 108.32}, "sites": [["Bi", "4i", 0.1441, 0, 0.2386], ["Se", "4i", 0.2165, 0, 0.7373], ["Se", "4i", 0.4946, 0, 0.7031]], "relaxed_in": "r²SCAN+rVV10", "starting_structure": "a calculated one from the Alexandria database"}, "ground_state": {"method": "r²SCAN+rVV10", "program": "our DFT code", "energy_above_hull_meV_per_atom": 40, "magnetic_order": "none"}, "notes_on_the_results": {"notes": ["The remaining notes are on the crystal's structure and ground state.", "The crystal's relaxation began in space group P-1 with 6 atoms in the primitive cell, and ended within 0.03 Å of the higher symmetry of space group C2/m.", "Another structure of this formula, one from the Materials Project in space group C2/m too but with its atoms arranged differently, lies 25 meV per atom below the crystal."]}, "run_times": {"this_property": ["Our DFT code, r²SCAN+rVV10 single point with Bader charges (6 atoms, 270 k-points): 11 s on 16 vCPUs (AMD EPYC)."]}}